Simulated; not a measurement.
{"formula": "Li2PbCeBr8", "space_group": "P-1", "property": "Bader charges", "method": {"name": "r²SCAN+rVV10, with Bader's analysis of the density", "program": "our DFT code", "known_error": "In our tests on over 100 crystals, our DFT code's and VASP's mean charges of an element differed by 0.01 e in the median, and by about 0.3 e at most, in perchlorates, where our DFT code's match a calculation with all the electrons."}, "notes": ["Sites are numbered by element in the order of the structure's list, and are given only where an element's atoms differ by 0.05 e or more.", "A Bader charge is not an oxidation state: in a salt it's usually smaller, and in an alloy it also counts how the atoms share the space.", "Our own script averages the atoms' charges, and gives any maximum of the density on a bond between two like atoms of a non-metal or metalloid to those atoms.", "The values leave out spin–orbit coupling.", "The remaining notes are on the crystal's structure and ground state.", "r²SCAN leaves the 4f electron of trivalent Ce at the Fermi level, which can make an insulator a metal. A partly filled 4f shell has several states in r²SCAN, and a calculation can end in one that is up to 0.1 eV per atom above the lowest."], "caution": "The crystal's structure or ground state is in some doubt; see the notes after the results.", "structure": {"cell": {"a": 6.756, "b": 6.885, "c": 8.737, "alpha": 71.99, "beta": 90.07, "gamma": 78.34}, "sites": [["Li", "2i", 0.4572, 0.349, 0.1741], ["Pb", "1a", 0, 0, 0], ["Ce", "1b", 0, 0, 0.5], ["Br", "2i", 0.0942, 0.2695, 0.2008], ["Br", "2i", 0.1231, 0.2366, 0.6734], ["Br", "2i", 0.3822, 0.7524, 0.542], ["Br", "2i", 0.4165, 0.7372, 0.0696]], "relaxed_in": "r²SCAN+rVV10", "starting_structure": "a calculated one from the Alexandria database"}, "values": {"mean_charges_e": {"Li": 0.9, "Pb": 1.22, "Ce": 2.05, "Br": -0.63}, "charges_of_unlike_sites_e": {"Br1": -0.64, "Br2": -0.54, "Br3": -0.6, "Br4": -0.76}, "mean_basin_volumes_Å3": {"Li": 4.0, "Pb": 25.3, "Ce": 18.8, "Br": 40.5}}, "ground_state": {"method": "r²SCAN+rVV10", "program": "our DFT code", "energy_above_hull_meV_per_atom": 42, "magnetic_order": "none"}, "notes_on_the_results": {"notes": ["The remaining notes are on the crystal's structure and ground state.", "Spin–orbit coupling narrows the gap in r²SCAN+rVV10 little, if at all. In our tests on such compounds of Pb, Bi or Po, that gap was typically 20 to 30% narrower than HSE06's, which may itself be too wide.", "Its Ce comes out tetravalent, with no moment, which is doubtful in a compound without N, O, F or Cl: in our tests Ce was trivalent in all 30 such compounds that had a gap and a measured structure, though most of their formulas ask for that. So the real crystal, if it exists, may have moments on Ce, and then a narrower gap or none, whatever the method's usual error."]}, "run_times": {"this_property": ["Our DFT code, r²SCAN+rVV10 single point with Bader charges (12 atoms, 120 k-points): 33 s on 16 vCPUs (Intel Xeon)."]}}